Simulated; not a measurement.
{"material": "Ca₀.₅Pb₀.₅Hf₀.₂₅Ti₀.₇₅O₃/YScO₃ on SrTiO₃(001)", "family": "junctions of perovskite oxides", "design": {"substrate": "SrTiO3", "face": "001", "first": "Ca0.5Pb0.5Hf0.25Ti0.75O3", "second": "YScO3"}, "junction": "Ca₀.₅Pb₀.₅Hf₀.₂₅Ti₀.₇₅O₃/YScO₃ on SrTiO₃(001)", "structure": "perovskite", "substrate": "SrTiO₃", "face": "(001)", "method": {"program": "dft", "version": "0.2.0 for most permittivities and relaxations of superlattices", "settings": "PAW at 520 eV. Each layer is relaxed in r²SCAN as a strained bulk crystal. Its band edges are those of a dielectric-dependent hybrid, which is PBE0 with its share of exact exchange set once to the inverse of the layer's electronic permittivity in r²SCAN. r²SCAN adds the shifts from a finer k-mesh and from spin–orbit coupling. The potentials at the atoms of an r²SCAN superlattice line up the two layers, whose middles are held while the interfaces relax, and the barriers are the mean of its two interfaces'."}, "check_against_measurements": {"summary": "The barrier for holes was compared with five measured junctions (Schafranek et al., 2011; Treske et al., 2015; Baniecki et al., 2017; Kim et al., 2019; Hoffmann et al., 2026), which are too few for a verdict. Two of the five are photoemission values that their authors think 0.3 and 0.4 eV too small, and two more junctions were left out since laboratories disagree. Its mean error was 0.58 eV in a value, more than the measured values' mean size of 0.34 eV, and 0.43 eV in a change between two junctions, which beats predicting no change (0.73 eV) only through one of the five. Two barriers calculated as 1.1 eV were measured as 0.16 and 0.30 eV, and one calculated as −0.54 eV as 0.15 eV. HSE06, which hadn't been chosen beforehand, did better on the same five, with 0.37 eV in a value and 0.16 eV in a change. The barrier for electrons did worse than predicting no change, with a mean error of 1.2 eV on six junctions, whose values were derived from valence offsets and gaps, or from tunnelling fits that their authors call underestimates (Kim et al., 2017 and 2019; Cho et al., 2021). Alloys and the gaps are unchecked.", "properties": {"barrier for holes": {"bar": "missed, with too few cases, an error in a change of 0.43 eV, against a bar of 0.35 and 0.73 for predicting no change, and an error in a value of 0.58 eV, against a bar of 0.17", "least_change_taken_as_resolved": "0.75 eV"}}, "failed": {"barrier for electrons": "an error in a change of 0.83 eV, against a bar of 0.13 and 0.27 for predicting no change"}}, "warnings": "An alloy is one small ordered cell, the interfaces are undoped, and the atoms don't vibrate. Whether a layer could be grown, or would relax its strain, separate or take another structure, is untested. Each bulk layer keeps a centre of inversion, so a ferroelectric is calculated unpolarised. The superlattice's free planes can polarise. In five junctions with a titanate, barring their moves in the plane changed the r²SCAN line-up by up to 0.05 eV. Relaxed in the DFT code's r²SCAN, eleven alloys' lattice constants lay from 0.1% below to 0.8% above the interpolated ones, so an alloy's strains can be out by that much. Two B cations in equal amounts are in rock-salt order, whose gap may be far from a random alloy's. The layers share an AO plane at one interface and a BO₂ plane at the other, and the barriers are the mean of the two. Those planes leave no charge even where the cations' valences differ, so any electron gas is left out.", "definitions": "The barrier for electrons is the second layer's conduction edge less the first's, and that for holes is the first's valence edge less the second's. Of the four methods, the last is the result, and the only one that the check against measurements speaks of. The substrate only sets the lattice in the plane. Strain is positive under tension, against a lattice that in an alloy is interpolated linearly between calculated ones.", "barriers_from_the_first_layer_into_the_second_eV": {"r²SCAN": {"electrons": 2.748, "holes": 0.754}, "HSE06": {"electrons": 2.883, "holes": 1.091}, "dielectric-dependent hybrid": {"electrons": 3.103, "holes": 1.356}, "that hybrid with spin–orbit coupling": {"electrons": 3.116, "holes": 1.358}}, "calculated_alignment": "straddling (type I)", "layers": [{"material": "Ca₀.₅Pb₀.₅Hf₀.₂₅Ti₀.₇₅O₃", "is_an_ordered_model_of_an_alloy": true, "strains_along_the_cell_vectors_in_the_plane_percent": [-0.36, -0.36], "principal_strains_in_the_plane_percent": [-0.36, -0.36], "strain_along_the_growth_percent": 0.62, "mean_bonds_A": {"Hf–O": 2.063, "Ti–O": 1.97}, "mean_B_O_B_angles_degrees": {"in the plane": 159.4, "across the plane": 159.8}, "electronic_permittivity_r2scan": 6.1, "share_of_exact_exchange": 0.164, "orbitals_of_the_edges_r2scan": {"valence": {"O 2p": 0.722, "Pb 6s": 0.274}, "conduction": {"O 2p": 0.011, "Ti 3d": 0.985}}, "gap_eV": {"r²SCAN": 1.513, "HSE06": 2.319, "dielectric-dependent hybrid": 2.385, "that hybrid with spin–orbit coupling": 2.361}, "structure_before_relaxing_A": {"symbols": ["O", "O", "O", "O", "O", "O", "O", "O", "O", "O", "O", "O", "Hf", "Ti", "Ti", "Ti", "Ca", "Pb", "Ca", "Pb"], "cell": [[5.524, 0.0, 0.0], [0.0, 5.524, 0.0], [0.0, 0.0, 7.857019]], "positions": [[1.2429, 1.5191, -0.196435], [4.0049, 1.2429, 0.196435], [1.5191, 4.2811, -0.196435], [4.2811, 4.0049, 0.196435], [0.276186, 0.0, 1.964255], [2.485814, 2.762, 1.964255], [1.2429, 1.5191, 4.124945], [4.0049, 1.2429, 3.732074], [1.5191, 4.2811, 4.124945], [4.2811, 4.0049, 3.732074], [-0.276186, 0.0, 5.892764], [3.038186, 2.762, 5.892764], [0.0, 0.0, 0.0], [2.762, 2.762, 0.0], [0.0, 0.0, 3.928509], [2.762, 2.762, 3.928509], [2.762, 0.0, 1.964255], [0.0, 2.762, 1.964255], [2.762, 0.0, 5.892764], [0.0, 2.762, 5.892764]]}, "structure_after_relaxing_A": {"symbols": ["O", "O", "O", "O", "O", "O", "O", "O", "O", "O", "O", "O", "Hf", "Ti", "Ti", "Ti", "Ca", "Pb", "Ca", "Pb"], "cell": [[5.524, 0.0, 0.0], [0.0, 5.524, 0.0], [0.011988, -0.018334, 7.888365]], "positions": [[1.206317, 1.63626, 7.71611], [3.82527, 1.143807, 0.310941], [1.710718, 4.36186, 7.577424], [4.329671, 3.869406, 0.172256], [0.376962, -0.082068, 2.03482], [2.495234, 2.932133, 1.989435], [1.312845, 1.446691, 4.113856], [4.005655, 1.232104, 3.653905], [1.530332, 4.273562, 4.23446], [4.223142, 4.058975, 3.774509], [5.159026, 0.063734, 5.853545], [3.040754, 2.573534, 5.898931], [-0.0, 0.0, -0.0], [2.762, 2.762, -0.0], [0.005994, -0.009167, 3.944183], [2.767994, 2.752833, 3.944183], [2.763408, -0.151544, 2.054957], [-0.025118, 2.693826, 2.020188], [2.772579, 0.133211, 5.833409], [0.037106, 2.81184, 5.868177]]}}, {"material": "YScO₃", "is_an_ordered_model_of_an_alloy": false, "strains_along_the_cell_vectors_in_the_plane_percent": [-0.9, -0.9], "principal_strains_in_the_plane_percent": [-0.9, -0.9], "strain_along_the_growth_percent": 1.2, "mean_bonds_A": {"Sc–O": 2.094}, "mean_B_O_B_angles_degrees": {"in the plane": 141.0, "across the plane": 137.8}, "electronic_permittivity_r2scan": 4.34, "share_of_exact_exchange": 0.23, "orbitals_of_the_edges_r2scan": {"valence": {"O 2p": 0.965, "Y 4p": 0.006, "Y 4d": 0.026}, "conduction": {"O 2p": 0.058, "Sc 3d": 0.841, "Y 4d": 0.101}}, "gap_eV": {"r²SCAN": 5.015, "HSE06": 6.294, "dielectric-dependent hybrid": 6.843, "that hybrid with spin–orbit coupling": 6.835}, "structure_before_relaxing_A": {"symbols": ["O", "O", "O", "O", "O", "O", "O", "O", "O", "O", "O", "O", "Sc", "Sc", "Sc", "Sc", "Y", "Y", "Y", "Y"], "cell": [[5.524, 0.0, 0.0], [0.0, 5.524, 0.0], [0.0, 0.0, 7.925734]], "positions": [[1.2429, 1.5191, -0.198139], [4.0049, 1.2429, 0.198139], [1.5191, 4.2811, -0.198139], [4.2811, 4.0049, 0.198139], [0.276206, 0.0, 1.981434], [2.485794, 2.762, 1.981434], [1.2429, 1.5191, 4.161006], [4.0049, 1.2429, 3.764728], [1.5191, 4.2811, 4.161006], [4.2811, 4.0049, 3.764728], [-0.276206, 0.0, 5.944301], [3.038206, 2.762, 5.944301], [0.0, 0.0, 0.0], [2.762, 2.762, 0.0], [0.0, 0.0, 3.962867], [2.762, 2.762, 3.962867], [2.762, 0.0, 1.981434], [0.0, 2.762, 1.981434], [2.762, 0.0, 5.944301], [0.0, 2.762, 5.944301]]}, "structure_after_relaxing_A": {"symbols": ["O", "O", "O", "O", "O", "O", "O", "O", "O", "O", "O", "O", "Sc", "Sc", "Sc", "Sc", "Y", "Y", "Y", "Y"], "cell": [[5.524, 0.0, 0.0], [0.0, 5.524, 0.0], [0.0, 0.0, 7.977825]], "positions": [[1.083969, 1.679674, 7.428888], [3.845969, 1.082326, 0.548937], [1.678031, 4.441674, 7.428888], [4.440031, 3.844326, 0.548937], [0.709903, 0.29932, 1.994456], [2.052097, 3.06132, 1.994456], [1.083969, 1.679674, 4.537849], [3.845969, 1.082326, 3.439976], [1.678031, 4.441674, 4.537849], [4.440031, 3.844326, 3.439976], [4.814097, -0.29932, 5.983369], [3.471903, 2.46268, 5.983369], [-0.0, 0.0, 0.0], [2.762, 2.762, 0.0], [0.0, -0.0, 3.988913], [2.762, 2.762, 3.988913], [2.865009, -0.308366, 1.994456], [-0.103009, 2.453634, 1.994456], [2.658991, 0.308366, 5.983369], [0.103009, 3.070366, 5.983369]]}}], "superlattice": {"thicknesses_A": {"Ca₀.₅Pb₀.₅Hf₀.₂₅Ti₀.₇₅O₃": 21.7, "YScO₃": 25.9}, "atoms_held": [1, 3, 6, 8, 11, 14, 17, 20, 23, 26, 29, 31, 34, 36, 39, 42, 45, 48, 51, 53, 56, 59, 63, 66, 70, 73, 76, 79, 82, 85, 89, 92, 95, 98, 102, 105, 108, 111, 115, 118], "structure_before_relaxing_A": {"symbols": ["O", "O", "O", "O", "O", "O", "O", "O", "O", "O", "O", "O", "O", "O", "O", "O", "O", "O", "O", "O", "O", "O", "O", "O", "O", "O", "O", "O", "O", "O", "O", "O", "O", "Hf", "Hf", "Hf", "Ti", "Ti", "Ti", "Ti", "Ti", "Ti", "Ti", "Ti", "Ca", "Ca", "Ca", "Pb", "Pb", "Pb", "Ca", "Ca", "Pb", "Pb", "Pb", "O", "O", "O", "O", "O", "O", "O", "O", "O", "O", "O", "O", "O", "O", "O", "O", "O", "O", "O", "O", "O", "O", "O", "O", "O", "O", "O", "O", "O", "O", "O", "O", "O", "O", "O", "O", "O", "O", "O", "Sc", "Sc", "Sc", "Sc", "Sc", "Sc", "Sc", "Sc", "Sc", "Sc", "Sc", "Sc", "Sc", "Y", "Y", "Y", "Y", "Y", "Y", "Y", "Y", "Y", "Y", "Y", "Y", "Y"], "cell": [[5.524, 0.0, 0.0], [0.0, 5.524, 0.0], [0.032967, -0.050418, 47.620935]], "positions": [[1.227296, 1.604175, 47.44868], [1.206317, 1.63626, 7.71611], [1.218305, 1.617926, 15.604475], [3.837258, 1.125473, 8.199306], [3.849246, 1.107139, 16.087671], [1.731697, 4.329775, 47.309994], [1.710718, 4.36186, 7.577424], [1.722706, 4.343526, 15.465789], [4.341659, 3.851072, 8.060621], [4.353647, 3.832738, 15.948986], [0.376962, 5.441932, 2.03482], [0.38895, 5.423598, 9.923185], [0.400938, 5.405264, 17.81155], [2.495234, 2.932133, 1.989435], [2.507222, 2.913799, 9.8778], [2.51921, 2.895465, 17.766165], [1.312845, 1.446691, 4.113856], [1.324833, 1.428357, 12.002221], [1.336821, 1.410023, 19.890586], [4.005655, 1.232104, 3.653905], [4.017643, 1.21377, 11.54227], [4.029631, 1.195436, 19.430635], [1.530332, 4.273562, 4.23446], [1.54232, 4.255228, 12.122825], [1.554308, 4.236894, 20.01119], [4.223142, 4.058975, 3.774509], [4.23513, 4.040641, 11.662874], [4.247118, 4.022307, 19.551239], [5.159026, 0.063734, 5.853545], [5.171014, 0.0454, 13.74191], [3.040754, 2.573534, 5.898931], [3.052742, 2.5552, 13.787296], [3.06473, 2.536866, 21.675661], [0.0, -0.0, -0.0], [0.011988, 5.505666, 7.888365], [0.023976, 5.487332, 15.77673], [2.773988, 2.743666, 7.888365], [2.785976, 2.725332, 15.77673], [0.005994, 5.514833, 3.944183], [0.017982, 5.496499, 11.832548], [0.02997, 5.478165, 19.720913], [2.767994, 2.752833, 3.944183], [2.779982, 2.734499, 11.832548], [2.79197, 2.716165, 19.720913], [2.763408, 5.372456, 2.054957], [2.775396, 5.354122, 9.943322], [2.787384, 5.335788, 17.831687], [5.498882, 2.693826, 2.020188], [5.51087, 2.675492, 9.908553], [5.522858, 2.657158, 17.796918], [2.772579, 0.133211, 5.833409], [2.784567, 0.114877, 13.721774], [0.037106, 2.81184, 5.868177], [0.049094, 2.793506, 13.756542], [0.061082, 2.775172, 21.644907], [1.116936, 1.629256, 23.138523], [1.116936, 1.629255, 31.116348], [1.116936, 1.629256, 39.094173], [3.878936, 1.031907, 24.236397], [3.878936, 1.031908, 32.214222], [3.878936, 1.031908, 40.192047], [3.845969, 1.082326, 0.548937], [1.710998, 4.391256, 23.138523], [1.710998, 4.391256, 31.116348], [1.710998, 4.391256, 39.094173], [4.472998, 3.793908, 24.236397], [4.472998, 3.793908, 32.214222], [4.472998, 3.793907, 40.192047], [4.440031, 3.844326, 0.548937], [0.74287, 0.248901, 25.681916], [0.74287, 0.248901, 33.659741], [0.74287, 0.248902, 41.637566], [2.085064, 3.010901, 25.681916], [2.085064, 3.010901, 33.659741], [2.085064, 3.010901, 41.637566], [1.116936, 1.629256, 28.225309], [1.116936, 1.629255, 36.203134], [1.116936, 1.629256, 44.180959], [3.878936, 1.031908, 27.127436], [3.878936, 1.031908, 35.105261], [3.878936, 1.031908, 43.083086], [1.710998, 4.391256, 28.225309], [1.710998, 4.391255, 36.203134], [1.710998, 4.391255, 44.180959], [4.472998, 3.793908, 27.127436], [4.472998, 3.793908, 35.105261], [4.472998, 3.793907, 43.083086], [4.847064, 5.174262, 21.693004], [4.847064, 5.174262, 29.670829], [4.847064, 5.174262, 37.648654], [4.847064, 5.174262, 45.626479], [3.50487, 2.412262, 29.670829], [3.50487, 2.412262, 37.648654], [3.50487, 2.412262, 45.626479], [0.032967, 5.473582, 23.68746], [0.032967, 5.473582, 31.665285], [0.032967, 5.473582, 39.64311], [2.794967, 2.711581, 23.68746], [2.794967, 2.711582, 31.665285], [2.794967, 2.711581, 39.64311], [2.762, 2.762, -0.0], [0.032967, 5.473582, 27.676373], [0.032967, 5.473582, 35.654198], [0.032967, 5.473582, 43.632023], [2.794967, 2.711582, 27.676373], [2.794967, 2.711581, 35.654198], [2.794967, 2.711581, 43.632023], [2.897976, 5.165216, 25.681916], [2.897976, 5.165216, 33.659741], [2.897976, 5.165216, 41.637566], [5.453958, 2.403216, 25.681916], [5.453958, 2.403216, 33.659741], [5.453958, 2.403216, 41.637566], [2.691958, 0.257947, 21.693004], [2.691958, 0.257948, 29.670829], [2.691958, 0.257947, 37.648654], [2.691958, 0.257948, 45.626479], [0.135976, 3.019947, 29.670829], [0.135976, 3.019947, 37.648654], [0.135976, 3.019947, 45.626479]]}, "structure_after_relaxing_A": {"symbols": ["O", "O", "O", "O", "O", "O", "O", "O", "O", "O", "O", "O", "O", "O", "O", "O", "O", "O", "O", "O", "O", "O", "O", "O", "O", "O", "O", "O", "O", "O", "O", "O", "O", "Hf", "Hf", "Hf", "Ti", "Ti", "Ti", "Ti", "Ti", "Ti", "Ti", "Ti", "Ca", "Ca", "Ca", "Pb", "Pb", "Pb", "Ca", "Ca", "Pb", "Pb", "Pb", "O", "O", "O", "O", "O", "O", "O", "O", "O", "O", "O", "O", "O", "O", "O", "O", "O", "O", "O", "O", "O", "O", "O", "O", "O", "O", "O", "O", "O", "O", "O", "O", "O", "O", "O", "O", "O", "O", "O", "Sc", "Sc", "Sc", "Sc", "Sc", "Sc", "Sc", "Sc", "Sc", "Sc", "Sc", "Sc", "Sc", "Y", "Y", "Y", "Y", "Y", "Y", "Y", "Y", "Y", "Y", "Y", "Y", "Y"], "cell": [[5.524, 0.0, 0.0], [0.0, 5.524, 0.0], [0.032967, -0.050418, 47.620935]], "positions": [[1.103884, 1.531716, 47.018924], [1.206317, 1.63626, 7.71611], [1.219749, 1.612271, 15.594035], [3.837258, 1.125473, 8.199306], [3.846058, 1.110525, 16.070673], [1.605917, 4.300338, 47.023252], [1.710718, 4.36186, 7.577424], [1.718424, 4.345764, 15.469525], [4.341659, 3.851072, 8.060621], [4.343176, 3.839916, 15.960938], [0.389639, 5.386667, 1.999324], [0.38895, 5.423598, 9.923185], [0.405725, 5.392621, 17.824101], [2.523139, 2.969249, 2.059231], [2.507222, 2.913799, 9.8778], [2.484731, 2.885743, 17.755304], [1.394337, 1.396083, 4.103692], [1.324833, 1.428357, 12.002221], [1.26131, 1.430057, 20.0053], [4.075984, 1.227572, 3.687813], [4.017643, 1.21377, 11.54227], [3.946092, 1.102227, 19.389224], [1.594719, 4.26968, 4.275426], [1.54232, 4.255228, 12.122825], [1.654164, 4.309161, 20.080299], [4.294513, 4.041073, 3.780373], [4.23513, 4.040641, 11.662874], [4.292393, 3.953887, 19.47447], [5.173253, 0.040859, 5.856726], [5.171014, 0.0454, 13.74191], [3.075231, 2.568381, 5.931423], [3.052742, 2.5552, 13.787296], [3.184838, 2.49617, 21.566857], [-0.109578, 0.01523, -0.029107], [0.011988, 5.505666, 7.888365], [0.020561, 5.48901, 15.788054], [2.773988, 2.743666, 7.888365], [2.779602, 2.718558, 15.774068], [-0.04262, 5.576502, 3.943506], [0.017982, 5.496499, 11.832548], [-0.088328, 5.570427, 19.752191], [2.717347, 2.815064, 3.953763], [2.779982, 2.734499, 11.832548], [2.798436, 2.835349, 19.731478], [2.706262, 5.447001, 2.238201], [2.775396, 5.354122, 9.943322], [2.75445, 5.333896, 17.759625], [5.489427, 2.799757, 2.034401], [5.51087, 2.675492, 9.908553], [5.530041, 2.683187, 17.77182], [2.755393, 0.18172, 5.896135], [2.784567, 0.114877, 13.721774], [0.000365, 2.846231, 5.880838], [0.049094, 2.793506, 13.756542], [0.103839, 2.848397, 21.715471], [1.280712, 1.525117, 23.210178], [1.116936, 1.629255, 31.116348], [1.110826, 1.625361, 39.084479], [4.018217, 1.092961, 24.208462], [3.878936, 1.031908, 32.214222], [3.866755, 1.023306, 40.166177], [3.627731, 0.865394, 0.328391], [1.903164, 4.483092, 23.228139], [1.710998, 4.391256, 31.116348], [1.7051, 4.388063, 39.085891], [4.513648, 3.82046, 24.265545], [4.472998, 3.793908, 32.214222], [4.46189, 3.791958, 40.18646], [4.558021, 3.675246, 0.104927], [0.779767, 0.232158, 25.697839], [0.74287, 0.248901, 33.659741], [0.738018, 0.243328, 41.611237], [2.110632, 3.014858, 25.675394], [2.085064, 3.010901, 33.659741], [2.066376, 3.004146, 41.614054], [1.124897, 1.629451, 28.215117], [1.116936, 1.629255, 36.203134], [1.094571, 1.610671, 44.149811], [3.900889, 1.04089, 27.097916], [3.878936, 1.031908, 35.105261], [3.87555, 1.028998, 43.031205], [1.705155, 4.375783, 28.250712], [1.710998, 4.391255, 36.203134], [1.688856, 4.376604, 44.152221], [4.481525, 3.797374, 27.12831], [4.472998, 3.793908, 35.105261], [4.459306, 3.779667, 43.084016], [4.979785, 5.497457, 21.618462], [4.846522, 5.175405, 29.670865], [4.847064, 5.174262, 37.648654], [4.845285, 5.220538, 45.578706], [3.510245, 2.408422, 29.667372], [3.50487, 2.412262, 37.648654], [3.445557, 2.384639, 45.56887], [0.129799, 5.430923, 23.717561], [0.032967, 5.473582, 31.665285], [0.025882, 5.471185, 39.629089], [2.819447, 2.720906, 23.721683], [2.794967, 2.711582, 31.665285], [2.786007, 2.706585, 39.632281], [2.776122, 2.748309, -0.052539], [0.045456, 5.466901, 27.67969], [0.032967, 5.473582, 35.654198], [0.029104, 5.466447, 43.579635], [2.80775, 2.720008, 27.67514], [2.794967, 2.711581, 35.654198], [2.763206, 2.689559, 43.600539], [2.946072, 5.185337, 25.614907], [2.897976, 5.165216, 33.659741], [2.888493, 5.154118, 41.6124], [5.471979, 2.386061, 25.705342], [5.453958, 2.403216, 33.659741], [5.435347, 2.396134, 41.624758], [2.69325, 0.25897, 21.623247], [2.693429, 0.256454, 29.673812], [2.691958, 0.257947, 37.648654], [2.650421, 0.235171, 45.626873], [0.143983, 3.020331, 29.668008], [0.135976, 3.019947, 37.648654], [0.082031, 3.014928, 45.588382]]}}, "run_times": ["r²SCAN relaxation of a strained layer in the DFT code, 4 runs (20 atoms): 95 to 186 s each on 16 vCPUs (Intel Xeon).", "r²SCAN bands and permittivity of a strained layer in the DFT code, 2 runs (20 atoms): 51 to 243 s each on 16 vCPUs (AMD EPYC, Intel Xeon).", "r²SCAN, HSE06, dielectric-dependent hybrid and spin–orbit levels of a strained layer in the DFT code, 2 runs (20 atoms): 94 to 247 s each on 16 vCPUs (AMD EPYC, Intel Xeon).", "r²SCAN relaxation of the superlattice (120 atoms): 596 s on 16 vCPUs (Intel Xeon)."]}